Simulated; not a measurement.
{"material": "amorphous Ge₄₅As₆Se₄₉", "nominal_atomic_percent": {"As": 6.0, "Ge": 45.0, "Se": 49.0}, "how_its_cells_were_made": "A learned potential (a NEP) cooled 6 melts of about 100 atoms (starting temperature 1200 K) at 0.7 K/ps, under 0.3 GPa, and another, PET-MAD, annealed them. VASP, in r²SCAN+rVV10 without spin, then relaxed each glass's atoms and volume at 0 K. The melts were cooled under a load, which was chosen to bring six trial glasses near their measured densities. So fast a quench leaves more disorder than a real glass has, and the composition may really crystallise or unmix.", "cell": "Number 5 of 6. One cell's values scatter about the glass's.", "atoms_in_the_cell": {"As": 6, "Ge": 45, "Se": 49}, "structure": {"method": "A learned potential's quench, last relaxed in r²SCAN+rVV10 by our DFT code.", "cubic_cell_side_angstrom": 13.933, "positions_angstrom": {"As": [[9.81, 10.87, 0.32], [6.89, 10.18, 13.27], [10.74, 2.6, 9.59], [6.23, 8.09, 12.25], [3.95, 13.55, 3.33], [8.42, 4.03, 3.34]], "Ge": [[5.26, 0.16, 12.41], [8.74, 7.56, 9.6], [10.99, 11.53, 12.3], [8.91, 5.88, 4.9], [2.58, 8.4, 13.31], [7.32, 12.57, 5.18], [2.0, 10.92, 6.38], [0.02, 7.85, 5.15], [12.58, 13.83, 7.04], [5.99, 1.09, 3.02], [3.82, 4.84, 2.07], [5.1, 11.7, 4.5], [5.28, 6.09, 5.78], [12.53, 6.06, 2.85], [1.59, 5.45, 4.65], [0.12, 13.85, 1.53], [7.48, 11.15, 11.13], [10.61, 10.69, 6.51], [8.8, 0.85, 9.57], [10.06, 8.52, 0.02], [8.94, 5.31, 1.35], [0.19, 11.18, 13.92], [12.98, 6.13, 13.39], [11.57, 8.37, 5.9], [12.15, 0.81, 10.53], [5.67, 0.32, 8.15], [2.23, 13.35, 7.19], [5.93, 3.7, 3.22], [10.72, 6.95, 7.81], [2.54, 6.38, 8.46], [4.85, 11.66, 13.06], [4.55, 8.76, 10.53], [4.81, 3.05, 12.23], [0.76, 7.8, 7.52], [0.31, 2.62, 3.32], [9.72, 12.65, 8.33], [13.64, 4.04, 7.83], [10.79, 13.47, 4.25], [1.1, 3.27, 9.97], [2.03, 5.58, 10.82], [4.66, 6.96, 13.88], [1.26, 3.72, 13.54], [5.01, 12.21, 1.52], [4.2, 0.18, 10.14], [9.16, 5.03, 11.75]], "Se": [[3.38, 2.61, 0.3], [9.75, 10.71, 10.32], [3.11, 10.36, 11.91], [10.39, 7.56, 3.95], [5.47, 10.19, 2.72], [2.1, 4.49, 6.99], [5.73, 3.78, 5.65], [5.95, 10.42, 9.49], [7.98, 5.17, 9.77], [7.71, 0.89, 4.71], [4.25, 5.55, 11.82], [12.54, 11.96, 5.52], [0.3, 1.53, 11.41], [1.07, 10.0, 8.4], [12.28, 8.15, 0.76], [0.91, 7.54, 11.73], [12.53, 12.79, 9.17], [10.1, 4.89, 6.69], [7.11, 2.17, 8.47], [11.19, 4.67, 1.11], [3.73, 6.78, 4.12], [13.51, 2.24, 1.03], [7.54, 13.58, 11.57], [4.07, 0.74, 6.4], [8.29, 7.6, 1.33], [6.96, 13.68, 1.27], [2.6, 3.19, 3.74], [11.02, 13.92, 12.45], [4.81, 6.92, 7.97], [9.27, 11.29, 4.46], [7.22, 7.46, 5.48], [13.0, 6.48, 8.81], [13.17, 10.63, 11.8], [12.73, 3.89, 4.55], [0.4, 0.29, 3.86], [12.42, 12.1, 1.43], [4.36, 10.56, 6.45], [7.7, 4.33, 13.49], [0.88, 5.64, 1.2], [10.53, 0.89, 6.45], [0.58, 1.23, 6.94], [3.51, 2.64, 9.99], [1.69, 13.08, 13.86], [10.23, 7.22, 11.74], [7.25, 12.39, 7.55], [2.37, 12.81, 9.5], [1.16, 9.88, 4.44], [1.42, 9.49, 1.15], [11.05, 3.58, 11.77]]}}, "density": {"method": "The volume that VASP's r²SCAN+rVV10 gave after the learned potential's quench.", "known_error": "It was about 4% under the measured density in 32 chalcogenide glasses and films.", "g_per_cm3": 4.66}, "thermal_conductivity": {"method": "Calculated by the harmonic theory of Allen and Feldman, in r²SCAN+rVV10 without spin, by our plane-wave PAW DFT code. That relaxed the cell's atoms again at its volume, to 0.003 eV/Å, and found its force constants by perturbation theory, at 300 eV and Γ. They were interpolated to 4×4×4 wavevectors, with the long-ranged forces of the Born charges. A mode's diffusivity sums its couplings to the others by the heat flux, and we gave that sum's delta function a Gaussian's standard deviation of 0.43 meV, which is four spacings of the lower half of the modes. The modes have Bose–Einstein statistics, and the structure is frozen at every temperature. Anharmonicity, the long free paths of sound waves, any electrons' heat and a film's interfaces are left out.", "known_error": "It usually reads low, and it failed its check on changes. For about 35 chalcogenide glasses and films at room temperature, it gave a median of about 0.75 of the measured value, and 0.6 to 1.15 for eight in ten. Most bulk selenides read about 0.7, as did Ge₂Sb₂Te₅, the best-measured film, while one laboratory's films and two Te-rich glasses mostly read high. It followed the changes among bulk Ge–Ga–Se glasses, but among like tellurides it did worse than assuming none. Other temperatures are unchecked, and many such glasses soften or crystallise below 600 K.", "at_300_k_w_per_m_k": 0.202, "along_x_y_and_z_at_300_k_w_per_m_k": [0.217, 0.195, 0.193], "by_temperature_w_per_m_k": {"100 K": 0.178, "150 K": 0.192, "200 K": 0.197, "250 K": 0.2, "300 K": 0.202, "400 K": 0.203, "500 K": 0.204, "600 K": 0.205}}, "dielectric_response": {"method": "Perturbation theory in r²SCAN+rVV10 by our DFT code, on one shifted k-point, with the ions' part from the harmonic modes at Γ. One soft mode can dominate that part in a cell.", "known_error": "These weren't checked against measurements, and defect levels in a quenched cell's gap can inflate them. In 99 chalcogenide cells the electronic constant was a median 6% above that of a method in VASP, and the static one 9%. In this cell, the program warned that the k-points may be too few for this response.", "electronic_dielectric_constant": 11.8, "static_dielectric_constant": 21.6, "mean_born_charges_e": {"As": -0.64, "Ge": 2.02, "Se": -1.77}}, "run_times": ["r²SCAN+rVV10 relaxation, perturbation theory with a field and Allen–Feldman sums in our DFT code (100 atoms): 911 s on 16 vCPUs (AMD EPYC)."]}